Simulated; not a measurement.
{"material": "amorphous Ti₀.₇B₀.₃O₁.₅₉N₀.₁₈ on GaN", "family": "amorphous insulators on GaN and silicon carbide", "design": {"channel": "GaN", "host": "Ti", "guest": "B", "share": 0.3, "nitrogen": 0.1}, "what": "one cell of amorphous Ti₀.₇B₀.₃O₁.₅₉N₀.₁₈", "formula": "Ti28B12N6O65", "method": "Quenched from the melt with the learned potential PET-MAD, which also gave the vibrations, and relaxed with its cell in r²SCAN (our DFT code). The gap with vibrations is from one snapshot, so its difference from the gap at rest is noisy. A gap is at Γ. It passes over one filled level for every 20 anions, and up to as many empty ones that are spread over fewer than ten atoms. The optical permittivity is from r²SCAN in VASP.", "check_against_measurements": {"summary": "Barriers for holes were compared with 18 photoemission values from three groups, mostly of simple oxides on GaN. A change of insulator within one group's values was 0.63 eV off, against 1.03 eV for predicting no change, but among the metal oxides alone it was hardly better than predicting no change. Barriers for electrons failed the same check (1.6 eV off, no better than no change), and oxynitrides, the interface's own dipole and the other properties are unchecked.", "properties": {"barrier for holes": {"bar": "missed, with an error in a change of 0.63 eV, where 0.5 was allowed and predicting no change gives 1.03", "least_change_taken_as_resolved": "0.65 eV"}}, "failed": {"barrier for electrons": "an error in a change of 1.63 eV, against a bar of 0.50 and 1.60 for predicting no change"}}, "known_limit": "Against 12 measured cases on GaN and SiC, ten of this method's conduction edges were within about 0.8 eV, as often high as low. MgO's was about 3 eV too low, and that of an oxide of Al and Ti 1.5 eV too high. So a change in the barrier for electrons between insulators was no better than predicting none.", "caveats": ["By our own rule, a cell is partly crystallised if its cations' strongest Bragg peak is over half a perfect crystal's. Glassy ones have 0.15 to 0.4 of it, and some lie between.", "The hybrid's gaps of these glasses can miss those of real films by about 2 eV either way. Silica's is 9.9 eV against a measured 8.9 (Afanas'ev and Stesmans, 2000), and MgO's barriers on GaN are 2.3 eV for holes and 0.1 for electrons, against a measured 1.2 and 2.8 (Supardan and colleagues, 2019)."], "quench_ps": 14.7, "partly_crystallised": false, "gap_ev": {"r2scan": 2.955, "hse06": 4.036, "dielectric_dependent_pbe0": 4.869, "dielectric_dependent_pbe0_with_vibrations": 4.936}, "cations": {"B": {"anions_around": 3.0, "median_bond_angstrom": 1.368}, "Ti": {"anions_around": 5.321, "median_bond_angstrom": 1.914}}, "largest_force_left_ev_angstrom": 0.036, "structure_from_learned_potential": {"lattice_angstrom": [[11.595, 0.0, 0.0], [0.0, 11.595, 0.0], [0.0, 0.0, 11.595]], "sites_fractional": [["Ti", 0.5008, 0.987, 0.4631], ["O", 0.8103, 0.286, 0.7077], ["O", 0.9636, 0.1078, 0.7791], ["Ti", 0.1408, 0.1897, 0.1922], ["B", 0.931, 0.936, 0.5249], ["Ti", 0.0945, 0.4964, 0.1363], ["O", 0.3606, 0.7124, 0.6757], ["Ti", 0.0534, 0.6957, 0.3047], ["Ti", 0.3171, 0.5685, 0.7272], ["O", 0.2304, 0.0592, 0.6344], ["B", 0.9186, 0.4103, 0.0101], ["O", 0.1949, 0.2584, 0.0455], ["O", 0.5625, 0.7092, 0.1633], ["B", 0.9182, 0.014, 0.7247], ["Ti", 0.1695, 0.3444, 0.8941], ["B", 0.5705, 0.5299, 0.983], ["O", 0.6543, 0.611, 0.9729], ["O", 0.4297, 0.0743, 0.3569], ["Ti", 0.2591, 0.5633, 0.4108], ["O", 0.1718, 0.977, 0.4196], ["O", 0.8746, 0.9236, 0.7814], ["O", 0.5846, 0.4245, 0.933], ["N", 0.9874, 0.646, 0.1375], ["Ti", 0.2907, 0.1847, 0.7043], ["O", 0.6954, 0.8693, 0.0408], ["O", 0.1572, 0.5707, 0.2665], ["B", 0.3702, 0.1705, 0.3278], ["O", 0.9575, 0.8284, 0.56], ["O", 0.4769, 0.8871, 0.9214], ["O", 0.3906, 0.9052, 0.5434], ["O", 0.6397, 0.0315, 0.8076], ["O", 0.4157, 0.3503, 0.1857], ["N", 0.3841, 0.6879, 0.4377], ["O", 0.244, 0.9193, 0.7927], ["Ti", 0.9557, 0.2383, 0.6903], ["Ti", 0.4725, 0.3606, 0.8242], ["O", 0.7008, 0.7873, 0.8209], ["O", 0.0366, 0.7759, 0.8209], ["O", 0.7714, 0.5056, 0.499], ["O", 0.532, 0.4377, 0.5357], ["Ti", 0.1462, 0.877, 0.1007], ["O", 0.8328, 0.3794, 0.9411], ["O", 0.2457, 0.9608, 0.0216], ["N", 0.4375, 0.2724, 0.6761], ["Ti", 0.4439, 0.7623, 0.303], ["Ti", 0.0449, 0.325, 0.3879], ["O", 0.2506, 0.6594, 0.8654], ["O", 0.3524, 0.3409, 0.9218], ["Ti", 0.1686, 0.7657, 0.7591], ["O", 0.0884, 0.0408, 0.1643], ["B", 0.881, 0.4661, 0.4863], ["O", 0.0338, 0.4001, 0.9897], ["O", 0.8647, 0.7111, 0.9769], ["B", 0.2236, 0.9522, 0.6807], ["O", 0.0064, 0.8412, 0.038], ["O", 0.2062, 0.7348, 0.0523], ["Ti", 0.3589, 0.2479, 0.0688], ["O", 0.3006, 0.5032, 0.5735], ["O", 0.5714, 0.0718, 0.574], ["O", 0.331, 0.8641, 0.3056], ["O", 0.0821, 0.845, 0.2568], ["O", 0.4079, 0.0803, 0.7775], ["O", 0.692, 0.4836, 0.7347], ["Ti", 0.7037, 0.7169, 0.0743], ["O", 0.8723, 0.6692, 0.6943], ["O", 0.3676, 0.4768, 0.3431], ["O", 0.9646, 0.4966, 0.568], ["O", 0.1827, 0.861, 0.6146], ["O", 0.8985, 0.4611, 0.1208], ["Ti", 0.7297, 0.3629, 0.8206], ["Ti", 0.3957, 0.3576, 0.5397], ["Ti", 0.6305, 0.9018, 0.8979], ["Ti", 0.2518, 0.8492, 0.4517], ["O", 0.6068, 0.2576, 0.8116], ["O", 0.2961, 0.1664, 0.2304], ["B", 0.2219, 0.6433, 0.982], ["Ti", 0.1242, 0.4142, 0.6191], ["O", 0.2132, 0.4482, 0.7725], ["B", 0.957, 0.7368, 0.0482], ["O", 0.377, 0.6579, 0.1977], ["B", 0.8806, 0.5773, 0.1488], ["O", 0.1947, 0.2083, 0.8255], ["O", 0.2026, 0.5315, 0.022], ["O", 0.7823, 0.6259, 0.1821], ["B", 0.3923, 0.3682, 0.2984], ["Ti", 0.4629, 0.7504, 0.5596], ["O", 0.2381, 0.2959, 0.5976], ["Ti", 0.9802, 0.6703, 0.5782], ["O", 0.9161, 0.025, 0.6045], ["N", 0.423, 0.1217, 0.013], ["O", 0.4725, 0.5572, 0.0451], ["O", 0.9501, 0.6597, 0.4079], ["O", 0.0947, 0.3602, 0.2238], ["O", 0.4497, 0.5067, 0.7669], ["O", 0.0281, 0.2821, 0.5527], ["Ti", 0.5495, 0.1267, 0.7231], ["O", 0.1461, 0.4406, 0.4486], ["O", 0.9243, 0.966, 0.4104], ["O", 0.5968, 0.6757, 0.588], ["Ti", 0.6476, 0.5284, 0.5906], ["Ti", 0.8603, 0.7701, 0.8118], ["B", 0.4695, 0.638, 0.131], ["O", 0.5532, 0.8485, 0.4066], ["O", 0.1204, 0.6389, 0.6541], ["O", 0.0384, 0.3496, 0.7602], ["Ti", 0.0509, 0.0068, 0.3273], ["O", 0.9052, 0.3957, 0.3937], ["N", 0.064, 0.173, 0.3358], ["N", 0.3871, 0.2786, 0.3862], ["O", 0.1676, 0.7119, 0.429], ["Ti", 0.3668, 0.0005, 0.9266]]}, "structure_after_r2scan": {"lattice_angstrom": [[12.172, 0.007, 0.085], [0.007, 11.686, -0.138], [0.085, -0.138, 10.99]], "sites_fractional": [["Ti", 0.4826, 0.9758, 0.4457], ["O", 0.8269, 0.289, 0.684], ["O", 0.9563, 0.1535, 0.8424], ["Ti", 0.139, 0.1834, 0.186], ["B", 0.9439, 0.9451, 0.5902], ["Ti", 0.0735, 0.4948, 0.139], ["O", 0.3459, 0.7035, 0.6638], ["Ti", 0.0492, 0.6981, 0.3239], ["Ti", 0.3172, 0.5627, 0.7293], ["O", 0.2444, 0.06, 0.6386], ["B", 0.9085, 0.4136, 0.0039], ["O", 0.1957, 0.2627, 0.0401], ["O", 0.5585, 0.704, 0.1485], ["B", 0.9294, 0.0473, 0.7981], ["Ti", 0.149, 0.3509, 0.8937], ["B", 0.5937, 0.5342, 0.9562], ["O", 0.6709, 0.6176, 0.9542], ["O", 0.4113, 0.0667, 0.3444], ["Ti", 0.2485, 0.555, 0.4039], ["O", 0.188, 0.0016, 0.4217], ["O", 0.888, 0.9605, 0.8583], ["O", 0.6096, 0.4276, 0.9066], ["N", 0.9738, 0.6506, 0.1579], ["Ti", 0.308, 0.1816, 0.7138], ["O", 0.6843, 0.8757, 0.0522], ["O", 0.143, 0.5663, 0.2709], ["B", 0.366, 0.1697, 0.3226], ["O", 0.926, 0.8404, 0.6395], ["O", 0.4937, 0.8781, 0.9042], ["O", 0.3733, 0.8939, 0.5237], ["O", 0.6418, 0.0442, 0.8112], ["O", 0.4245, 0.3395, 0.1658], ["N", 0.3786, 0.6722, 0.409], ["O", 0.2631, 0.9132, 0.7867], ["Ti", 0.9608, 0.2364, 0.6987], ["Ti", 0.4914, 0.359, 0.8064], ["O", 0.7248, 0.8108, 0.8155], ["O", 0.0509, 0.7987, 0.8375], ["O", 0.7552, 0.5222, 0.4595], ["O", 0.5258, 0.4459, 0.5113], ["Ti", 0.1726, 0.8626, 0.1262], ["O", 0.8312, 0.395, 0.9227], ["O", 0.2659, 0.9142, 0.0199], ["N", 0.4486, 0.2647, 0.6605], ["Ti", 0.4236, 0.7535, 0.2726], ["Ti", 0.0292, 0.3279, 0.3891], ["O", 0.2466, 0.6548, 0.87], ["O", 0.3884, 0.3081, 0.9042], ["Ti", 0.1681, 0.7666, 0.7612], ["O", 0.1176, 0.0284, 0.1752], ["B", 0.8579, 0.4768, 0.4738], ["O", 0.0173, 0.3859, 0.9932], ["O", 0.869, 0.7461, 0.9995], ["B", 0.2314, 0.9516, 0.6762], ["O", 0.0251, 0.8433, 0.0778], ["O", 0.1881, 0.7076, 0.0731], ["Ti", 0.3541, 0.2377, 0.0566], ["O", 0.297, 0.4942, 0.5675], ["O", 0.5645, 0.0474, 0.5613], ["O", 0.3005, 0.8461, 0.268], ["O", 0.0928, 0.847, 0.302], ["O", 0.4191, 0.0776, 0.7757], ["O", 0.6949, 0.485, 0.6984], ["Ti", 0.7059, 0.7232, 0.0708], ["O", 0.8874, 0.6587, 0.7496], ["O", 0.3425, 0.4619, 0.3213], ["O", 0.9257, 0.5119, 0.5655], ["O", 0.1745, 0.8677, 0.6099], ["O", 0.8923, 0.4709, 0.1193], ["Ti", 0.7361, 0.3712, 0.7933], ["Ti", 0.4038, 0.3553, 0.5299], ["Ti", 0.6393, 0.9119, 0.8977], ["Ti", 0.2309, 0.8512, 0.4308], ["O", 0.6236, 0.2614, 0.7768], ["O", 0.2844, 0.1785, 0.2342], ["B", 0.2085, 0.6274, 0.9865], ["Ti", 0.1497, 0.3864, 0.6173], ["O", 0.2208, 0.4413, 0.7756], ["B", 0.9599, 0.7517, 0.0755], ["O", 0.379, 0.6465, 0.1558], ["B", 0.8714, 0.5859, 0.1563], ["O", 0.197, 0.2177, 0.8175], ["O", 0.1807, 0.5126, 0.0103], ["O", 0.7735, 0.6308, 0.184], ["B", 0.3931, 0.3618, 0.2821], ["Ti", 0.4431, 0.7416, 0.5412], ["O", 0.2551, 0.2827, 0.5863], ["Ti", 0.9662, 0.6607, 0.6114], ["O", 0.946, 0.0444, 0.6686], ["N", 0.4038, 0.0979, 0.0192], ["O", 0.4929, 0.5537, 0.0097], ["O", 0.9496, 0.6916, 0.4351], ["O", 0.0817, 0.3624, 0.2239], ["O", 0.4469, 0.5031, 0.7574], ["O", 0.041, 0.2733, 0.5539], ["Ti", 0.554, 0.1218, 0.7112], ["O", 0.1316, 0.44, 0.4564], ["O", 0.9603, 0.9676, 0.4702], ["O", 0.5772, 0.6817, 0.5741], ["Ti", 0.6362, 0.5384, 0.5597], ["Ti", 0.877, 0.8013, 0.8239], ["B", 0.4779, 0.6324, 0.1006], ["O", 0.5278, 0.8423, 0.3739], ["O", 0.108, 0.6441, 0.6646], ["O", 0.0435, 0.3576, 0.7602], ["Ti", 0.0592, 0.0139, 0.3509], ["O", 0.894, 0.3928, 0.3913], ["N", 0.0481, 0.1756, 0.3275], ["N", 0.4027, 0.2755, 0.3757], ["O", 0.1716, 0.701, 0.4391], ["Ti", 0.3749, 0.9754, 0.9184]]}, "run_times": ["r²SCAN and HSE06 on the channel's crystal in our DFT code (4 atoms): 11 s on 16 vCPUs (Intel Xeon).", "melt, quench and vibrations of the glass with PET-MAD, 6 runs (111 atoms): 938 to 2,331 s each on 4 vCPUs (AMD EPYC, Intel Xeon).", "r²SCAN relaxation of the glass in our DFT code, 6 runs (111 atoms): 244 to 857 s each on 16 vCPUs (AMD EPYC, Intel Xeon).", "levels of the glass in our DFT code, once with HSE06 and twice with dielectric-dependent PBE0, 6 runs (111 atoms): 307 to 549 s each on 16 vCPUs (AMD EPYC, Intel Xeon).", "melt and quench of the insulator on the channel with PET-MAD, 10 runs (295 atoms): 966 to 1,908 s each on 16 vCPUs (AMD EPYC, Intel Xeon).", "r²SCAN relaxation of the stack in our DFT code, 10 runs (385 atoms): 382 to 1,421 s each on 16 vCPUs (AMD EPYC, Intel Xeon)."]}